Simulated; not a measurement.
{"formula": "Mg2Ag7Sn2Bi", "space_group": "Cmmm", "property": "electric field gradients and quadrupole couplings", "method": {"name": "r²SCAN", "program": "dft", "known_error": "In our tests on 74 crystals, 83 quadrupole couplings of various elements lay typically 10% from the measured ones, and within 25% four times in five, though small ones can be far off."}, "notes": ["The gradients are for atoms at rest. Vzz is the tensor's principal value of largest size. A coupling is the size of eQVzz/h, for the isotope's tabulated quadrupole moment Q (Stone, IAEA, INDC(NDS)-0833, 2021, and for Bi arXiv:2503.19488). A site's number counts its element's sites in the structure's order. The gradients are calculated with harder PAW data than usual, which can change the gradients at elements other than Bi by about a tenth.", "Spin–orbit coupling is left out, which can move the gradients at and beside Sn and Bi. In our tests it moved some heavy elements' by next to nothing, and Bi's in Bi₂Se₃ by over half.", "The remaining notes are on the crystal's structure and ground state.", "r²SCAN puts grey tin, the reference for Sn, about 0.1 eV per atom too far below white tin, the metal (against the real difference in Mehl et al., arXiv:2010.07168). So a metal's formation energy can be about 0.1 eV too high for each Sn atom, as our fit to measured intermetallics also finds, with a wide scatter. That changes its energy above the hull only where elemental Sn is a competing phase."], "caution": "Some of these results are doubtful; see the notes after them.", "values": {"sites": {"Mg": {"Vzz_1e21_V_per_m2": 0.96, "asymmetry": 0.34, "isotope": "25Mg", "quadrupole_coupling_size_MHz": 4.61, "highest_NQR_line_MHz": 1.35}, "Ag1": {"Vzz_1e21_V_per_m2": 1.68, "asymmetry": 0.69}, "Ag2": {"Vzz_1e21_V_per_m2": 7.01, "asymmetry": 0.15}, "Ag3": {"Vzz_1e21_V_per_m2": 2.27, "asymmetry": 1.0}, "Sn": {"Vzz_1e21_V_per_m2": 5.85, "asymmetry": 0.89}, "Bi": {"Vzz_1e21_V_per_m2": -13.1, "asymmetry": 0.25, "Vzz_axis": "along a (towards a neighbouring Ag)", "isotope": "209Bi", "quadrupole_coupling_size_MHz": 133, "highest_NQR_line_MHz": 22.1}}}, "structure": {"cell": {"a": 5.963, "b": 6.285, "c": 13.208}, "sites": [["Mg", "4k", 0, 0, 0.317], ["Ag", "2a", 0, 0, 0], ["Ag", "4h", 0.2441, 0, 0.5], ["Ag", "8m", 0.25, 0.25, 0.1676], ["Sn", "4l", 0, 0.5, 0.3161], ["Bi", "2b", 0.5, 0, 0]], "relaxed_in": "r²SCAN", "starting_structure": "a calculated one from the Alexandria database"}, "ground_state": {"method": "r²SCAN", "program": "dft", "energy_above_hull_meV_per_atom": 111, "magnetic_order": "none"}, "notes_on_the_results": {"notes": ["At Bi, a coarser mesh of k-points changes the gradient by 8%.", "By Löwdin's projections, Bi's p orbital along the axis of Vzz holds 1.28 electrons, and the two across it 1.24 each on average. These counts move charge from anions to cations, so they compare only between sites with like neighbours, and to about 0.03 electron. In our tests an imbalance of under 0.2 electron followed the gradient poorly.", "At Mg, Ag1, Ag2, Ag3 and Sn, a coarser mesh of k-points may change the gradient by up to a quarter, or by 0.04 × 10²¹ V/m² where it is small.", "Where the asymmetry is near 1, Vzz's sign and axis say little."]}, "run_times": {"this_property": ["r²SCAN single point with electric field gradients, 2 runs (12 atoms, 800 eV cutoff): 29 s (432 k-points) and 78 s (768 k-points) on 16 vCPUs (Intel Xeon).", "r²SCAN single point (12 atoms, 432 k-points): 27 s on 16 vCPUs (Intel Xeon).", "Together these used 36 vCPU-minutes."]}}